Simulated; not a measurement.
{"formula": "Ca2Ag4Zn5", "space_group": "Fmmm", "property": "plasma frequency and Fermi velocity", "method": {"name": "r²SCAN", "program": "The DFT code and BoltzTraP2 26.3.1", "known_error": "In our tests on 28 metals, its plasma frequencies missed the measured ones by 13% in the median and were mostly too high, most of all in the magnets Fe and FeSn, at 1.7 and 2.6 times the measured."}, "notes": ["The sums over the Fermi surface are at 300 K, without spin–orbit coupling. The plasma frequency is Drude's, unscreened. All electrons are taken to have one mean free path λ, which isn't calculated. Correlations that make electrons heavier are left out."], "caution": "Some of these results are doubtful; see the notes after them.", "values": {"plasma_frequency_eV": 5.24, "rms_fermi_velocity_1e5_m_per_s": 6.62, "resistivity_times_mean_free_path_1e-16_ohm_m2": 12.9, "lowest_plasma_frequency_eV": 4.96, "highest_plasma_frequency_eV": 5.51, "resistivity_times_mean_free_path_along_best_axis_1e-16_ohm_m2": 11.3, "resistivity_times_mean_free_path_along_worst_axis_1e-16_ohm_m2": 15.0}, "structure": {"cell": {"a": 5.395, "b": 9.217, "c": 17.261}, "sites": [["Ca", "8i", 0, 0, 0.3655], ["Ag", "16m", 0, 0.1625, 0.128], ["Zn", "4a", 0, 0, 0], ["Zn", "8e", 0.25, 0.25, 0], ["Zn", "8f", 0.25, 0.25, 0.25]], "relaxed_in": "r²SCAN", "starting_structure": "a calculated one from the Alexandria database"}, "ground_state": {"method": "r²SCAN", "program": "dft", "energy_above_hull_meV_per_atom": 36, "magnetic_order": "none"}, "notes_on_the_results": {"notes": ["The plasma frequency is 5.51 eV along c, 5.22 along a and 4.96 along b, with a root mean square of 5.24. On their own k-mesh, these sums have 0.47 states per eV and atom at the Fermi level.", "The resistivity times λ is 11.3 × 10⁻¹⁶ Ω m² along c, 13.1 along a and 15.0 along b, with a harmonic mean of 12.9.", "A check of the slopes at some points suggests that the interpolation makes the plasma frequency about 3% too low."]}, "run_times": {"this_property": ["r²SCAN single point with band energies, 19 runs (11 atoms, 240 k-points): from 10 s (bands at 72 k-points) to 47 s (bands at 990 k-points) on 16 vCPUs (AMD EPYC), summing to 9.9 min.", "BoltzTraP2, band interpolation and Boltzmann transport, 5 runs (11 atoms, 6 bands): from 9 s (72 irreducible k-points) to 81 s (2,970 irreducible k-points) on 4 vCPUs (AMD EPYC), summing to 2.2 min.", "BoltzTraP2, band interpolation and Boltzmann transport (11 atoms, 6 bands, 8,301 irreducible k-points): 5.0 min on 32 vCPUs (AMD EPYC).", "Together these used 5.5 vCPU-hours."]}}